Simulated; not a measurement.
{"formula": "Ag2PuO4", "space_group": "Cmmm", "property": "Bader charges", "method": {"name": "r²SCAN+U (U = 1 eV on Pu), with Bader's analysis of the density", "program": "our DFT code", "known_error": "In our tests on over 100 crystals, our DFT code's and VASP's mean charges of an element differed by 0.01 e in the median, and by about 0.3 e at most, in perchlorates, where our DFT code's match a calculation with all the electrons."}, "notes": ["Sites are numbered by element in the order of the structure's list, and are given only where an element's atoms differ by 0.05 e or more.", "A Bader charge is not an oxidation state: in a salt it's usually smaller, and in an alloy it also counts how the atoms share the space.", "Our own script averages the atoms' charges, and gives any maximum of the density on a bond between two like atoms of a non-metal or metalloid to those atoms.", "The values leave out spin–orbit coupling.", "The remaining notes are on the crystal's structure and ground state.", "r²SCAN+U can choose the wrong magnetic order, or give one to a crystal that really has none."], "caution": "The crystal's structure or ground state is in some doubt; see the notes after the results.", "structure": {"cell": {"a": 6.527, "b": 10.884, "c": 3.635}, "sites": [["Ag", "4e", 0.25, 0.25, 0], ["Pu", "2c", 0.5, 0, 0.5], ["O", "4h", 0.231, 0, 0.5], ["O", "4i", 0, 0.3689, 0]], "relaxed_in": "r²SCAN+U (U = 1 eV on Pu)", "starting_structure": "a calculated one from the Alexandria database"}, "values": {"mean_charges_e": {"Ag": 0.6, "Pu": 2.68, "O": -0.97}, "charges_of_unlike_sites_e": {"O1": -0.81, "O2": -1.13}, "mean_basin_volumes_Å3": {"Ag": 26.2, "Pu": 14.6, "O": 15.0}}, "ground_state": {"method": "r²SCAN+U", "program": "our DFT code", "energy_above_hull_meV_per_atom": 134, "magnetic_order": "ferromagnetic", "kind_of_order_is_decided_in_this_method": false}, "notes_on_the_results": {"notes": ["The remaining notes are on the crystal's structure and ground state.", "The ground state's moments on plutonium are the spins alone, without the orbital moments that spin–orbit coupling brings. The real moments on plutonium, and their order, may be quite different, or they may vanish.", "The magnetic order is undecided, since the lowest states are too close to rank with confidence.", "An order of the f orbitals strains the crystal by up to 0.6% and shifts atoms by up to 0.09 Å, which is averaged out in the structure that is given."]}, "run_times": {"this_property": ["Our DFT code, r²SCAN+U single point with Bader charges (7 atoms, 288 k-points, spin-polarised): 79 s on 4 vCPUs (Intel Xeon)."]}}